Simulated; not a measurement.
{"formula": "La2NiO4", "space_group": "I4/mmm", "property": "surface energy and band edges", "of": {"face": "(1 0 1)", "terminations": ["NiO, with O at 0.66 Å beneath it as cut", "O, with La at 0.69 Å beneath it as cut"]}, "method": {"name": "r²SCAN+U (U = 2.4 eV on Ni) on a slab, with HSE06 for the band edges that are marked so", "program": "dft", "known_error": "Magnets with a gap are untested, and on ten faces of other crystals ionisation energies were on average 0.8 eV too low in r²SCAN and 0.4 eV off in HSE06, and up to 1.7 and 1.1 too low. No slab in those tests had a U."}, "notes": ["The slab was started in the crystal's magnetic order, and no other was tried at the face.", "The moments are sizes, for each element's outermost atoms, however deep those lie. Each is within a sphere whose radius is about 0.4 of its atom's shortest bond, so a change in that bond at the face changes the value by that alone.", "The cut breaks 23.6 La–O (2.59 to 2.80 Å) and 7.9 Ni–O (1.94 to 2.22 Å) bonds per nm², for the two new faces together.", "The slab's two sides differ, so its energy and stress are their means, and any pair of numbers is in the order of the terminations.", "With a U, the d or f electrons at a face may have several states, and no other was sought.", "The slab is bare and stoichiometric. A learned potential (PET-OMat) chose its cut and starting positions, from which r²SCAN+U relaxed it, with its middle held. A reconstruction may have been missed.", "The remaining notes are on the crystal's structure and ground state.", "A measured crystal that otherwise matches it is reported with a distortion to a lower symmetry, which the calculated one lacks.", "A real form can lie above another if it is made at high pressure or temperature. DFT can also misrank two forms, as r²SCAN puts rutile above anatase, and hcp Co above bcc.", "In our tests on oxides of divalent Mn or Ni, the gap in r²SCAN with a U was mostly too narrow, by up to 1.8 eV.", "r²SCAN+U can choose the wrong magnetic order, or give one to a crystal that really has none."], "caution": "Some of these results are doubtful; see the notes after them.", "structure": {"cell": {"a": 3.887, "c": 12.509}, "sites": [["La", "4e", 0, 0, 0.3637], ["Ni", "2a", 0, 0, 0], ["O", "4c", 0, 0.5, 0], ["O", "4e", 0, 0, 0.1776]], "relaxed_in": "r²SCAN+U (U = 2.4 eV on Ni)", "starting_structure": "a calculated one from the Materials Project", "slab": {"atoms": 70, "thickness_A": 18.6, "surface_cell": {"a": 6.83, "b": 7.77, "gamma": 73.5}}}, "values": {"mean_surface_energy_J_per_m2": 0.96, "ionisation_energy_eV": [4.52, 3.64], "electron_affinity_eV": [2.78, 1.91], "ionisation_energy_hse06_eV": [5.03, 4.2], "electron_affinity_hse06_eV": [2.41, 1.58], "mean_tensile_surface_stress_averaged_over_directions_N_per_m": 0.4, "outer_atoms_move_out_from_slab_middle_A": [{"O": -0.05, "Ni": -0.08}, {"O": -0.68}], "moment_within_spheres_of_topmost_atoms_μB": [{"Ni": 1.59}, {"Ni": 1.6}], "their_moment_within_spheres_in_the_crystal_μB": [{"Ni": 1.6}, {"Ni": 1.6}]}, "ground_state": {"method": "r²SCAN+U", "program": "dft", "energy_above_hull_meV_per_atom": 16, "magnetic_order": "antiferromagnetic"}, "notes_on_the_results": {"notes": ["Relaxed in a learned potential, the crystal itself gains a little by distorting, which may have lowered this surface energy by up to 0.07 J/m².", "The remaining notes are on the crystal's structure and ground state.", "Another structure of this formula, a measured one (COD 1006044) in space group Cmce, lies 6 meV per atom below the crystal."]}, "run_times": {"this_property": ["The learned potential PET-OMat, first guess at the structure, which DFT may not use (14 atoms): 7 s on 4 vCPUs (Intel Xeon).", "The learned potential PET-OMat, screening and relaxations of candidate slabs, 4 runs: from 49 s (at most 96 atoms, 1 face) to 3.5 min (at most 96 atoms, 10 faces) on 16 vCPUs, summing to 9.3 min.", "r²SCAN+U single point, 8 runs (spin-polarised, cell with vacuum): from 74 s (56 atoms, 4 k-points) to 10 min (70 atoms, 9 k-points) on 16 vCPUs, summing to 36 min.", "r²SCAN+U single point, 5 runs (spin-polarised): from 21 s (14 atoms, 4×4×4 k-mesh) to 2.4 min (28 atoms, 16 k-points, cell with vacuum) on 4 vCPUs (AMD EPYC), summing to 5.2 min.", "r²SCAN+U relaxation in a fixed cell, 6 runs (spin-polarised, cell with vacuum): from 81 s (42 atoms, 9 k-points, 3 steps) to 28 min (70 atoms, 9 k-points, 9 steps) on 16 vCPUs (AMD EPYC), summing to 76 min.", "r²SCAN+U single point with band energies, 2 runs (9 k-points, bands at 20 k-points, spin-polarised, cell with vacuum): 8.5 min (84 atoms) and 8.5 min (70 atoms) on 32 vCPUs.", "r²SCAN+U single point with band energies (14 atoms, 36 k-points, bands at 1 k-point, spin-polarised): 11 s on 4 vCPUs (AMD EPYC).", "r²SCAN+U single point with band energies (42 atoms, 16 k-points, bands at 28 k-points, spin-polarised, cell with vacuum): 2.6 min on 16 vCPUs (AMD EPYC).", "HSE06 single point with band energies (14 atoms, 36 k-points, bands at 2 k-points, spin-polarised): 1.9 min on 16 vCPUs (AMD EPYC).", "HSE06 single point, 2 runs (spin-polarised, cell with vacuum): 21 min (28 atoms, 9 k-points) and 34 min (42 atoms, 4 k-points) on 16 vCPUs (AMD EPYC).", "HSE06 single point, unfinished (56 atoms, 4 k-points, spin-polarised, cell with vacuum): 5.0 h on 16 vCPUs (AMD EPYC).", "Together these used 138 vCPU-hours.", "These runs were for 3 cuts of its faces together."]}}